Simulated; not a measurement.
{"property": "core-level binding energies and their shifts (XPS)", "surface": "bare NiAl(110)", "species": "SiH3Cl (chlorosilane), after a reaction on the surface. It is split into SiH3 (bonded to the surface's Ni) and Cl (bonded to the surface's Al and Ni). Within the adsorbate 1 Si–Cl bond opened.", "structure_from": "r²SCAN+rVV10 in our DFT code relaxed it, after a search with a learned potential. That search was for the whole adsorbate and met this product on the way, so other products may lie lower, and the barrier to it wasn't calculated. In that functional it lies at -1.44 eV from the clean slab and the free adsorbate.", "series": ["Core levels of the products of the adsorption of the chlorosilanes on bare NiAl(110), changing the number of Cl", "Core levels of the products of the adsorption of SiH3Cl on bare silicides and aluminides, changing the compound"], "slab": "The slab was cut from the bulk crystal, with 4 atomic layers. The lowest 2 are held at the bulk's places. Here its cell has 32 Ni, 32 Al, Si, 3 H and Cl in all, on 0.92 nm², which makes 1.08 of the added species per nm².", "definition": "A binding energy is the energy that takes one electron out of that atom's core shell, with the other electrons relaxed and the nuclei held, as in the main line of an X-ray photoelectron spectrum (XPS). It counts from the Fermi level. For a shift from a gas, the clean face's work function is added. A shift is this line less the other, so that a positive one is a higher binding energy. Its initial-state part is the change in the depth of the shell's Kohn–Sham level without a hole, and its final-state part is the rest, which is negative where the hole is better screened. Satellites, multiplets and vibrations are left out.", "method": "Plane-wave PAW DFT in VASP 6.6.1, in r²SCAN, RPBE and PBEsol, all on that one structure, with a cutoff of 450 eV, real-space projectors, Gaussian smearing of 0.15 eV, a Γ-centred 3×3 mesh, and the Coulomb kernel cut off across the vacuum. The PAW files are Ni, Al_GW, Si_GW, H and Cl_GW. Each energy is the difference of two self-consistent total energies, with and without the hole (ΔSCF). The hole is spherical and has no spin, and the rest of the core is frozen. The runs have no spin. The electron goes to the Fermi level. Our own classical correction, for a charge and its mirror image with the calculated dipole, takes out the repulsion of the hole's periodic images. Charges are Bader's, from critic2, and count the hole's own. They're only a rough guide to a shift, since a hole makes its atom's basin swell, and the border between two atoms of one element moves easily. So a species' gain of Bader electrons overstates what the hole draws from the slab, most of all where its atom is bonded to the surface. A bond here is a distance within about 0.4 Å of the sum of two covalent radii. For H that is 0.3 Å, so a line's fragment may be named without an H that bridges to the surface.", "scale": "The calculation gives only differences, so each functional is made to match one measured line of each element, which no shift depends on: Si 2p3/2 at 107.1 eV in SiH4 gas (our estimate from the 107.3 eV that Ozaki et al., 2016 give for Si 2p, which we take for the doublet's centre); Cl 2p3/2 at 207.39 eV in HCl gas (as given by Beach, 1985); Ni 2p3/2 at 852.8 eV from the Fermi level in NiAl (as given by Hsu et al., 1988); Al 2p3/2 at 72.7 eV from the Fermi level in aluminium (as given by Preobrajenski et al., 2021).", "known_errors": "Our lab check was on faces of metals, clean and with atoms or small molecules. r²SCAN missed 19 measured shifts of the substrate's own top atoms by 0.07 eV on average, or 20% of their mean size (RPBE by 0.06 eV and PBEsol by 0.06 eV), and by 0.1 at most, and had the right sign in 15 of the 15 of 0.2 eV or more. It missed 34 binding energies by 0.20 eV on average, or 0.05% (RPBE by 0.26 eV and PBEsol by 0.27 eV), and by 0.7 at most. In a change of those from one species or surface to another it missed by 0.29 eV, or 23% of the changes' mean size. That met our own marks. It had no case like this one, with such a species on this sort of substrate, so these values' errors may be larger. The scale of Al is set in a metallic crystal, and carries over to other materials less well. On such scales r²SCAN's binding energies of gases were off from measurements by -0.1 to +0.1 eV for Sn, -1.2 to -0.3 eV for Ti, -1.1 to -0.3 eV for Cr, +0.3 to +0.4 eV for Fe and +0.2 to +0.9 eV for Co (at most 0.3%), and no other element was tested. A distance between such a line and another element's has that error too, and shifts between like compounds should be surer. On the molecules by which we chose the PAW files, r²SCAN's shifts differed on average from those of all-electron PySCF, whose whole core relaxes, by 0.18 eV for Si (7%; 6 molecules; 0.11 eV in the final-state part alone), 0.09 eV for Cl (3%; 7 molecules; 0.03 eV in the final-state part alone), 0.08 eV for Ni (8%; 3 molecules; 0.23 eV in the final-state part alone) and 0.15 eV for Al (6%; 6 molecules; 0.09 eV in the final-state part alone). In tests on Al, Cu or Ru, a line moved by 0.02 eV on average and 0.07 at most with the holes twice as far apart, at the same coverage (6 holes, in PBEsol); by 0.01 eV on average and 0.02 at most with a finer k-mesh (6 holes, in PBEsol); by 0.04 eV on average and 0.14 at most with a cutoff of 600 eV and exact projectors (6 holes, in r²SCAN). At the top of a tall species the holes' distance moved one by 0.11 eV. No thicker slab of a metal was tested. No shift of a surface species from a free molecule was checked against measurements, and such a one also has the error of the face's vacuum level. The lines are for this coverage, and include the field of the species in the other cells. In three PBEsol tests outside metals, a quarter of the coverage moved a line by 0.14 to 0.37 eV, or 14 to 27% of the species' change to the vacuum level. A line also depends on its structure: bonds 0.02 Å shorter moved one molecule's Hf 4f by 0.22 eV.", "substrate": {"about": "Its own lines are of a hole in a supercell of 128 atoms of the bulk crystal, at the slab's calculated lattice. The scales' crystals have lattices of their own, so even a pure metal's line can differ a little from the one that sets its scale.", "binding_energy_eV": {"Ni 2p3/2": {"r²SCAN": 852.87, "RPBE": 852.87, "PBEsol": 852.87}, "Al 2p3/2": {"r²SCAN": 72.42, "RPBE": 72.48, "PBEsol": 72.46}}, "clean_face's_work_function_eV": {"r²SCAN": 4.83, "RPBE": 4.62, "PBEsol": 4.81}, "work_function_with_the_species_in_r²SCAN_eV": 4.72}, "lines": [{"line": "Si 2p3/2", "atom": "Si1", "which_is": "Si in SiH3, bonded to 3 H, and to 2 Ni of the surface", "atoms_like_it_with_itself": 1, "bond_lengths_ang": {"H": [1.49, 1.5, 1.67], "surface Ni": [2.26, 2.38]}, "height_over_the_clean_face's_outermost_heavy_atom_ang": 1.8, "binding_energy_eV": {"r²SCAN": 99.67, "RPBE": 99.72, "PBEsol": 99.74}, "shifts": [{"from": "free SiH3Cl's Si bonded to 3 H and Cl", "eV": {"r²SCAN": -3.55, "RPBE": -3.63, "PBEsol": -3.45}, "initial-state_part_in_r²SCAN_eV": -0.15, "final-state_part_in_r²SCAN_eV": -3.4}], "in_r²SCAN": {"bader_charge_without_and_with_the_hole_e": [1.68, 0.62], "species'_gain_of_bader_electrons_with_the_hole": 1.13, "correction_for_the_hole's_images_already_included_eV": -0.01}}, {"line": "Cl 2p3/2", "atom": "Cl2", "which_is": "Cl, bonded to Ni and 2 Al of the surface", "atoms_like_it_with_itself": 1, "bond_lengths_ang": {"surface Ni": [2.39], "surface Al": [2.46, 2.5]}, "height_over_the_clean_face's_outermost_heavy_atom_ang": 1.9, "binding_energy_eV": {"r²SCAN": 198.75, "RPBE": 198.77, "PBEsol": 198.79}, "shifts": [{"from": "free SiH3Cl's Cl bonded to Si", "eV": {"r²SCAN": -2.69, "RPBE": -2.83, "PBEsol": -2.68}, "initial-state_part_in_r²SCAN_eV": 0.82, "final-state_part_in_r²SCAN_eV": -3.51}], "in_r²SCAN": {"bader_charge_without_and_with_the_hole_e": [-0.78, -0.16], "species'_gain_of_bader_electrons_with_the_hole": 0.42, "correction_for_the_hole's_images_already_included_eV": -0.01}}, {"line": "Ni 2p3/2", "atom": "Ni3", "which_is": "surface Ni bonded to H, 6 Al and 4 Ni, and to Si of the species", "atoms_like_it_with_itself": 1, "bond_lengths_ang": {"H": [1.59], "Al": [2.5, 2.51, 2.52, 2.53, 2.55, 2.56], "Ni": [2.74, 2.87, 2.9, 2.91], "species Si": [2.38]}, "height_over_the_clean_face's_outermost_heavy_atom_ang": 0.0, "binding_energy_eV": {"r²SCAN": 853.12, "RPBE": 853.09, "PBEsol": 853.08}, "shifts": [{"from": "the substrate's own line", "eV": {"r²SCAN": 0.24, "RPBE": 0.21, "PBEsol": 0.21}, "initial-state_part_in_r²SCAN_eV": 0.29, "final-state_part_in_r²SCAN_eV": -0.05}], "in_r²SCAN": {"bader_charge_without_and_with_the_hole_e": [-1.24, -0.49], "correction_for_the_hole's_images_already_included_eV": 0.0}}, {"line": "Al 2p3/2", "atom": "Al4", "which_is": "surface Al bonded to 6 Ni and 4 Al, and to Cl of the species", "atoms_like_it_with_itself": 2, "bond_lengths_ang": {"Ni": [2.44, 2.5, 2.5, 2.53, 2.55, 2.57], "Al": [2.81, 2.92, 2.93, 2.93], "species Cl": [2.5]}, "height_over_the_clean_face's_outermost_heavy_atom_ang": 0.0, "binding_energy_eV": {"r²SCAN": 72.74, "RPBE": 72.78, "PBEsol": 72.77}, "shifts": [{"from": "the substrate's own line", "eV": {"r²SCAN": 0.32, "RPBE": 0.3, "PBEsol": 0.31}, "initial-state_part_in_r²SCAN_eV": 0.54, "final-state_part_in_r²SCAN_eV": -0.22}], "in_r²SCAN": {"bader_charge_without_and_with_the_hole_e": [1.68, 0.18], "range_of_the_like_atoms'_initial-state_shifts_from_this_one_eV": [0.0, 0.06], "correction_for_the_hole's_images_already_included_eV": 0.0}}, {"line": "Ni 2p3/2", "atom": "Ni5", "which_is": "surface Ni bonded to 6 Al and 4 Ni, and to Cl of the species", "atoms_like_it_with_itself": 1, "bond_lengths_ang": {"Al": [2.41, 2.42, 2.46, 2.48, 2.55, 2.57], "Ni": [2.77, 2.82, 2.85, 2.99], "species Cl": [2.39]}, "height_over_the_clean_face's_outermost_heavy_atom_ang": -0.1, "binding_energy_eV": {"r²SCAN": 852.41, "RPBE": 852.41, "PBEsol": 852.41}, "shifts": [{"from": "the substrate's own line", "eV": {"r²SCAN": -0.46, "RPBE": -0.46, "PBEsol": -0.46}, "initial-state_part_in_r²SCAN_eV": -0.32, "final-state_part_in_r²SCAN_eV": -0.14}], "in_r²SCAN": {"bader_charge_without_and_with_the_hole_e": [-1.34, -0.59], "correction_for_the_hole's_images_already_included_eV": 0.0}}, {"line": "Ni 2p3/2", "atom": "Ni6", "which_is": "surface Ni bonded to 6 Al and 4 Ni, and to Si of the species", "atoms_like_it_with_itself": 1, "bond_lengths_ang": {"Al": [2.38, 2.46, 2.48, 2.49, 2.53, 2.53], "Ni": [2.74, 2.8, 2.81, 2.99], "species Si": [2.26]}, "height_over_the_clean_face's_outermost_heavy_atom_ang": -0.1, "binding_energy_eV": {"r²SCAN": 853.17, "RPBE": 853.14, "PBEsol": 853.11}, "shifts": [{"from": "the substrate's own line", "eV": {"r²SCAN": 0.3, "RPBE": 0.26, "PBEsol": 0.24}, "initial-state_part_in_r²SCAN_eV": 0.24, "final-state_part_in_r²SCAN_eV": 0.06}], "in_r²SCAN": {"bader_charge_without_and_with_the_hole_e": [-1.82, -0.99], "correction_for_the_hole's_images_already_included_eV": 0.0}}], "agreement_of_the_functionals": {"shifts_whose_sign_they_agree_on": 6, "shifts_whose_sign_they_disagree_on": 0, "their_mean_span": "0.08 eV, or 6% of the shifts' mean size"}, "clean_face's_top_atoms'_binding_energies_in_r²SCAN_eV": ["Al bonded to 6 Ni and 4 Al, 0.0 Å deep: 72.25", "Ni bonded to 6 Al and 4 Ni, 0.2 Å deep: 852.50", "Al bonded to 8 Ni and 6 Al, 2.1 Å deep: 72.27", "Ni bonded to 8 Al and 6 Ni, 2.1 Å deep: 852.83"], "structure": {"about": "In Å, with z along the outward normal. The atoms with lines are numbered, and the rest of the species and the slab's nearest atoms follow.", "cell_ang": [[11.43, 0.0, 0.0], [-5.715, 8.082, 0.0], [0.0, 0.0, 19.0]], "atoms": ["Si1 0.00 0.00 0.00", "Cl2 4.11 -1.26 0.07", "Ni3 -1.57 0.03 -1.79", "Al4 5.60 -2.03 -1.78", "Ni5 4.16 0.06 -1.92", "Ni6 1.17 0.02 -1.94", "H 0.02 -1.20 0.89", "H 0.11 1.16 0.94", "H -1.66 0.07 -0.20", "Al -0.18 0.01 -3.90", "Al 5.55 0.01 -3.88", "Al 2.71 0.01 -3.86", "Ni 7.01 -4.01 -2.00", "Al 5.59 2.06 -1.79", "Al 2.66 -2.02 -1.77", "Al -0.13 2.13 -1.87", "Al 2.68 2.05 -1.80", "Al -0.13 -2.09 -1.85", "Ni 7.00 0.02 -2.01", "Ni 4.12 -4.03 -2.04", "Al -3.03 2.06 -1.81", "Al -3.02 -2.02 -1.79", "Al -2.99 0.02 -3.87", "Ni 4.13 -2.01 -3.84", "Ni 7.01 -2.00 -3.92", "Ni 4.13 2.02 -3.88", "Ni 1.28 2.01 -3.91", "Ni 1.27 -1.98 -3.91", "Ni -1.58 2.01 -3.90", "Ni -1.59 -1.99 -3.88", "Al 5.57 -4.02 -3.91"]}, "run_times": ["the ground state of a slab in VASP, in PBEsol and then RPBE and then r²SCAN (69 atoms): 848 s on 16 vCPUs (Intel Xeon).", "a core hole of a slab in VASP, in PBEsol and then RPBE and then r²SCAN, 6 runs (69 atoms): 643 to 1,326 s each on 16 vCPUs (AMD EPYC, Intel Xeon)."]}